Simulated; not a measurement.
{"title": "Zn dissolved in Pd₂Si", "series": ["Guests in Pd₂Si, between the sites", "Guests in Pd₂Si, on the Pd site", "Guests in Pd₂Si, on the Si site", "Zn in silicides, between the sites", "Zn in silicides, on a metal's site", "Zn in silicides, on a non-metal's site"], "method": "Plane-wave PAW DFT in our DFT code, in a neutral periodic cell of the ideal crystal, of fixed size, at 0 K, with no zero-point energy or spin–orbit coupling. The learned potential PET-OMat-S 1.0 proposed starting structures, and gives none of the values. r²SCAN relaxed them with quicker settings: a 2×2×2 k-mesh, a smearing of 0.2 eV, coarser grids, larger cores for a host's late metals, and plane waves that fade out around 390 eV. r²SCAN's energies are single points at those structures, on a 6×6×5 mesh (interpolated from a coarser one) with that cutoff at 390 eV and a search for lower electronic and magnetic states, and are extrapolated from a smearing of 0.1 eV to none. PBEsol, RPBE and optB86b-vdW gave single points on the coarse mesh, with spin only where r²SCAN has moments and with those structures stretched to each one's own lattice, and take r²SCAN's correction for the mesh.", "definitions": "A solution energy is that of putting one guest atom in the crystal, and is positive where that costs energy. The guest comes from hexagonal close-packed Zn. A removed host atom goes to a reservoir at either of two limits. Each is where the host meets that pure element (face-centred cubic Pd; diamond-cubic Si) or, if that comes first, where the other element's vacancies cost nothing. Each method has its own limits, which are named as in r²SCAN. These are outer bounds, which ignore antisites, the host's other compounds and any that the guest would form. A relaxation volume is by how much the defect would swell the crystal at a fixed shape (which the bulk modulus also assumes), from the cell's pressure. The strain energy is roughly what that swelling would take off the solution energy, and hasn't been taken off. A route's highest saddle includes the making of any vacancy, and so is its activation energy in equilibrium, along its easiest direction. Routes and sites that aren't listed aren't compared, and may be lower.", "known_errors": "These solution energies haven't been checked against measurements. Interstitials' barriers in compounds haven't been checked against measurements. In compounds, activation energies were on average 51% off the measured ones, and 9 of 10 were too high. That misses our mark for the values. In tests, a final mesh 1.6 times as dense moved 9 solution energies by 0.03 eV on average (0.9% of their size, and 0.06 eV at most). Cells of twice the size moved 15 solution energies by 0.05 eV on average (1.4% of their size, and 0.19 eV at most). VASP in our DFT code's place moved 9 solution energies by 0.01 eV on average (0.3% of their size, and 0.03 eV at most).", "doubts": ["Some of these results are doubtful; see the notes after them."], "host": {"name": "Pd₂Si", "structure": "Fe₂P type", "space_group": "P-62m (189)", "r²SCAN lattice constants, Å": [6.468, 6.468, 3.505], "r²SCAN bulk modulus, GPa": 194, "supercell": "108 sites, at least 11.2 Å from their images", "formation energy, eV per atom": {"r²SCAN": -0.69, "PBEsol": -0.76, "RPBE": -0.66, "optB86b-vdW": -0.67}, "r²SCAN mean Bader charges, e": {"Pd": -0.39, "Si": 0.78}, "r²SCAN chemical potentials, in eV from the pure elements'": {"Pd-rich": {"Pd": 0.0, "Si": -2.08}, "Si-rich": {"Pd": -1.04, "Si": 0.0}}}, "sites": {"on the Pd site": {"solution energy, eV": {"against pure Pd": {"r²SCAN": 0.8, "PBEsol": 0.8, "RPBE": 0.73, "optB86b-vdW": 0.77}, "Pd-rich": {"r²SCAN": 0.8, "PBEsol": 0.8, "RPBE": 0.73, "optB86b-vdW": 0.77}, "Si-rich": {"r²SCAN": -0.24, "PBEsol": -0.35, "RPBE": -0.26, "optB86b-vdW": -0.24}}, "agreement": "r²SCAN, PBEsol, RPBE and optB86b-vdW put its value against pure Pd from 0.73 to 0.80 eV, a spread of 9% of r²SCAN's value.", "in r²SCAN": {"guest's nearest atoms' distances, Å": {"Si": [2.66, 2.79, 2.79, 2.79, 2.79], "Pd": [2.68, 2.68, 2.75, 2.75, 2.75, 2.75, 3.38, 3.4]}, "guest's Bader charge, e": 0.54, "guest's Bader volume, Å³": 11.7, "guest's moment, μB": 0.0, "relaxation volume, Å³": 1.1, "those distances in the perfect crystal, Å": {"Si": [2.55, 2.65, 2.65, 2.65, 2.65], "Pd": [2.82, 2.82, 2.85, 2.85, 2.85, 2.85]}, "guest's distance from the site, Å": 0.04, "largest move of a host atom, Å": 0.17, "strain energy of the fixed cell, eV": 0.0, "atoms around the guest (x y z from it, Å)": "Si -2.66 0.00 0.00; Pd 2.14 0.00 -1.62; Pd 2.14 0.00 1.62; Pd -1.62 1.46 1.67; Pd -1.62 1.46 -1.67; Pd -1.62 -1.45 -1.68; Pd -1.62 -1.45 1.68; Si 0.73 -1.94 -1.86; Si 0.73 -1.94 1.86; Si 0.74 1.95 1.85; Si 0.74 1.95 -1.85; Pd -0.44 -3.35 0.00; Pd -0.46 3.37 0.00", "each Wyckoff site's energy over the lowest, with the quicker settings, eV": [["3f", 0.35], ["3g", 0.0]]}}, "on the Si site": {"solution energy, eV": {"against pure Si": {"r²SCAN": 0.45, "PBEsol": 0.83, "RPBE": 0.44, "optB86b-vdW": 0.54}, "Pd-rich": {"r²SCAN": -1.63, "PBEsol": -1.46, "RPBE": -1.54, "optB86b-vdW": -1.48}, "Si-rich": {"r²SCAN": 0.45, "PBEsol": 0.83, "RPBE": 0.44, "optB86b-vdW": 0.54}}, "agreement": "r²SCAN, PBEsol, RPBE and optB86b-vdW put its value against pure Si from 0.44 to 0.83 eV, a spread of 87% of r²SCAN's value.", "in r²SCAN": {"guest's nearest atoms' distances, Å": {"Pd": [2.51, 2.51, 2.51, 2.73, 2.73, 2.73, 2.74, 2.74, 2.74]}, "guest's Bader charge, e": 0.45, "guest's Bader volume, Å³": 11.7, "guest's moment, μB": 0.0, "relaxation volume, Å³": 2.3, "those distances in the perfect crystal, Å": {"Pd": [2.41, 2.41, 2.41, 2.65, 2.65, 2.65, 2.65, 2.65, 2.65]}, "guest's distance from the site, Å": 0.0, "largest move of a host atom, Å": 0.17, "strain energy of the fixed cell, eV": 0.0, "atoms around the guest (x y z from it, Å)": "Pd 1.59 -1.94 0.00; Pd -2.47 -0.41 0.00; Pd 0.88 2.35 0.00; Pd -0.70 -1.98 1.75; Pd -0.70 -1.98 -1.75; Pd -1.36 1.60 -1.75; Pd 2.06 0.38 -1.75; Pd 2.06 0.38 1.75; Pd -1.36 1.60 1.75; Si 0.00 0.00 -3.34; Si 0.00 0.00 3.34", "each Wyckoff site's energy over the lowest, with the quicker settings, eV": [["2c", 0.0], ["1b", 0.63]]}}, "added, as an interstitial": {"solution energy, eV": {"r²SCAN": -0.1, "PBEsol": 0.07, "RPBE": -0.09, "optB86b-vdW": 0.02}, "agreement": "r²SCAN, PBEsol, RPBE and optB86b-vdW put it from -0.10 to 0.07 eV, a spread of 170% of r²SCAN's value, and differ on its sign.", "in r²SCAN": {"form": "The guest lies off the sites, 1.75 Å from the nearest. Empty or shared sites: Si (1.8 Å from the guest), Si (1.8 Å from the guest). An atom of Si (2.6 Å from the guest) lies off the sites, 2.39 Å from an atom of Pd. An atom of Si (2.6 Å from the guest) lies off the sites, 2.39 Å from an atom of Pd.", "guest's nearest atoms' distances, Å": {"Pd": [2.46, 2.46, 2.47, 2.86, 2.86, 2.86, 2.86, 2.86, 2.86], "Si": [2.61, 2.61]}, "guest's Bader charge, e": 0.4, "guest's Bader volume, Å³": 11.4, "guest's moment, μB": 0.0, "relaxation volume, Å³": 15.7, "atoms around the guest (x y z from it, Å)": "Pd -0.70 2.36 0.00; Pd 2.40 -0.57 0.00; Pd -1.70 -1.79 0.00; Si 0.00 0.00 2.61; Si 0.00 0.00 -2.61; Pd -2.23 0.40 -1.74; Pd 1.47 1.73 -1.74; Pd 0.77 -2.13 -1.74; Pd -2.23 0.40 1.74; Pd 1.47 1.73 1.74; Pd 0.77 -2.13 1.74", "strain energy of the fixed cell, eV": 0.1}}}, "compared": {"Pd-rich": {"lowest of these sites": {"r²SCAN": "Si site", "PBEsol": "Si site", "RPBE": "Si site", "optB86b-vdW": "Si site"}, "each route's highest saddle over the guest on its lowest site, eV": {"as an interstitial": {"r²SCAN": 4.91, "PBEsol": 5.05, "RPBE": 4.65, "optB86b-vdW": 4.82}, "by Pd vacancies": {"r²SCAN": 5.02, "PBEsol": 5.14, "RPBE": 4.63, "optB86b-vdW": 4.94}}, "lowest of these routes": {"r²SCAN": "as an interstitial", "PBEsol": "as an interstitial", "RPBE": "by Pd vacancies", "optB86b-vdW": "as an interstitial"}}, "Si-rich": {"lowest of these sites": {"r²SCAN": "Pd site", "PBEsol": "Pd site", "RPBE": "Pd site", "optB86b-vdW": "Pd site"}, "each route's highest saddle over the guest on its lowest site, eV": {"as an interstitial": {"PBEsol": 3.94, "RPBE": 3.37, "optB86b-vdW": 3.57}, "by Pd vacancies": {"r²SCAN": 1.54, "PBEsol": 1.74, "RPBE": 1.37, "optB86b-vdW": 1.67}}, "lowest of these routes": {"r²SCAN": "by Pd vacancies", "PBEsol": "by Pd vacancies", "RPBE": "by Pd vacancies", "optB86b-vdW": "by Pd vacancies"}}}, "notes_on_the_results": {"doubts": ["The route as an interstitial has doubts, which its own record lists."]}, "run_times": ["r²SCAN relaxation of the perfect supercell, in our DFT code (108 atoms): 83 s on 16 vCPUs (AMD EPYC).", "r²SCAN single points at the full cutoff, on the fine mesh with a search for lower electronic states, and on the coarse mesh, in our DFT code, 6 runs (108 to 109 atoms): 27 to 30 s each on one H100.", "single points in PBEsol, RPBE, optB86b-vdW, in our DFT code, 4 runs (108 to 109 atoms): 10 to 20 s each on one H100.", "relaxations of a reference crystal or molecule in each functional, in our DFT code, 8 runs (1 to 9 atoms): 5 to 43 s each on 8 vCPUs (AMD EPYC, Intel Xeon).", "a search for single sites' forms with the learned potential PET-OMat-S 1.0, which only proposes structures, 2 runs (108 atoms): 108 to 141 s each on 4 vCPUs (AMD EPYC).", "r²SCAN relaxations of one site, in our DFT code, 2 runs (108 atoms): 215 to 226 s each on 8 vCPUs (Intel Xeon 6975P-C).", "a search for forms and paths with the learned potential PET-OMat-S 1.0, which only proposes structures, 2 runs (109 atoms): 1,417 to 2,444 s each on 8 vCPUs (AMD EPYC, Intel Xeon).", "a stretch of the search for the lowest path, which is many r²SCAN relaxations and elastic bands, in our DFT code, 2 runs (109 atoms): 524 to 719 s each on one H100.", "a search for forms and paths with the learned potential PET-MAD-S 1.6, which only proposes structures (109 atoms): 2,876 s on 8 vCPUs (Intel Xeon)."]}